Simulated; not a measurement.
{"formula": "Ba6Mg11F34", "space_group": "P-1", "property": "band gap", "method": {"name": "HSE06, without phonons or spin–orbit coupling, but for the values that name the coupling", "program": "dft"}, "notes": ["Coordinates of k are in the reciprocal axes of the conventional cell."], "values": {"band_gap_eV": 9.04, "gap_type": "direct", "valence_top_at": "Γ", "conduction_bottom_at": "Γ", "least_direct_gap_eV": 9.04, "band_gap_with_spin_orbit_eV": 9.04}, "structure": {"cell": {"a": 7.495, "b": 9.895, "c": 10.016, "alpha": 81.48, "beta": 72.27, "gamma": 71.82}, "sites": [["Ba", "2i", 0.212, 0.6358, 0.8444], ["Ba", "2i", 0.3257, 0.3454, 0.5314], ["Ba", "2i", 0.3615, 0.0959, 0.2305], ["Mg", "1a", 0, 0, 0], ["Mg", "2i", 0.1071, 0.7504, 0.5103], ["Mg", "2i", 0.1836, 0.4877, 0.2076], ["Mg", "2i", 0.1905, 0.0043, 0.6848], ["Mg", "2i", 0.2696, 0.2549, 0.8918], ["Mg", "2i", 0.3036, 0.7525, 0.1997], ["F", "2i", 0.0512, 0.371, 0.3601], ["F", "2i", 0.0554, 0.8641, 0.6704], ["F", "2i", 0.0603, 0.8926, 0.174], ["F", "2i", 0.0729, 0.4016, 0.8172], ["F", "2i", 0.1164, 0.1445, 0.0257], ["F", "2i", 0.1424, 0.1367, 0.5258], ["F", "2i", 0.156, 0.6266, 0.3492], ["F", "2i", 0.1999, 0.3719, 0.0569], ["F", "2i", 0.2401, 0.8968, 0.8666], ["F", "2i", 0.2648, 0.8539, 0.3647], ["F", "2i", 0.3072, 0.62, 0.0754], ["F", "2i", 0.3209, 0.1349, 0.7346], ["F", "2i", 0.3283, 0.6127, 0.5662], ["F", "2i", 0.42, 0.3602, 0.245], ["F", "2i", 0.4429, 0.3681, 0.7693], ["F", "2i", 0.4443, 0.882, 0.5967], ["F", "2i", 0.4785, 0.8619, 0.0719]], "relaxed_in": "r²SCAN", "starting_structure": "a measured one from the Crystallography Open Database"}, "ground_state": {"method": "r²SCAN", "program": "dft", "energy_above_hull_meV_per_atom": 2, "band_gap_eV": 7.74, "magnetic_order": "none"}, "notes_on_the_results": {"notes": ["The valence bands are as high at the zone-boundary point k = (0.5, 0.5, 0.5), to within 0.01 eV.", "Spin–orbit coupling doesn't change the gap in r²SCAN on this structure, and so is taken not to change HSE06's."], "on_the_method": {"known_error": "In our tests on 19 halides to which it gave over 6 eV, HSE06 was 2 eV narrower than the measured gap on average."}}, "run_times": {"this_property": ["HSE06 single point with band energies (51 atoms, 12 k-points, bands at 6 k-points): 55 s on 32 vCPUs (AMD EPYC).", "r²SCAN+SOC single point with band energies (51 atoms, 18 k-points, with a search for the band edges over many further k-points): 94 s on 16 vCPUs (AMD EPYC).", "Together these used 54 vCPU-minutes.", "Of these, the runs added for a study of the band edges with spin–orbit coupling (methods run: r²SCAN+SOC) used 25 vCPU-minutes.", "A calculation may also rest on runs that weren't added for it."]}}